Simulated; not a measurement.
{"title": "First ligand exchange, on hydroxylated monoclinic ZrO₂(001), with 7.5 bridging OH per nm²: Si₂Cl₆ binds at O–H and loses Cl as HCl", "sort": "first ligand exchange", "process": "Steps of this sort occur in a precursor's half-cycle of atomic layer deposition. These molecules and this surface are one of many combinations that were calculated for comparison, and need not be a working process.", "equation": "O–H* + Si₂Cl₆ → O–Si(SiCl₃)Cl₂* + HCl", "notation": "A star marks what is bound to the surface. SiCl₃ is trichlorosilyl.", "surface": "hydroxylated monoclinic ZrO₂(001), with 7.5 bridging OH per nm²", "molecules": ["Si₂Cl₆, hexachlorodisilane (HCDS)", "HCl, hydrogen chloride"], "series": [{"series": "on several surfaces: Si₂Cl₆ binds at X–H and loses Cl as HCl", "what_changes": "the surface", "here": "hydroxylated monoclinic ZrO₂(001), with 7.5 bridging OH per nm²"}], "method": {"slab": "The slab was cut from the bulk crystal, with 4 trilayers, of which the lowest is held. Water was split on it, at places that were sought with the learned potential PET-MAD and ranked in r²SCAN+rVV10. Its back has the same ending, which is held too. The cell has r²SCAN+rVV10's own lattice constants. For this record DFT relaxed all but the 36 held atoms of the slab's 120 (Zr₃₂H₁₆O₇₂), in a periodic cell of 10.26 by 10.46 Å at 90° (1.07 nm²) that is 30 Å high. Any DFT that went into making the slab beforehand, as for its lattice constants, was done in our DFT code, another plane-wave PAW code.", "dft": "Plane-wave PAW DFT in VASP 6.6.1, with a cutoff of 500 eV, the Γ point alone, Gaussian smearing of 0.01 eV and a dipole correction. Each gas is one molecule in a box, at the same cutoff. The PAW datasets are VASP's Cl_h, H_GW, O_GW_new, Si and Zr_sv_GW, whose projectors are applied in real space on slabs. Structures were converged on r²SCAN+rVV10's own forces, to 0.03 eV/Å unless a doubt says otherwise, by our optimiser, in which a learned potential only chooses the next point. Each energy is then a single point from a fresh start, with its total moment held at a whole number. Where a closed shell on a slab had orbitals that polarise easily, or a narrow gap, a start with opposed moments was tried too, and a triplet if that won, if the gap was narrow or, in r²SCAN+rVV10, if one atom had filled and empty levels close together. A molecule with a small gap was tried at other total moments. Other methods began from r²SCAN+rVV10's moments, and on a slab kept an open shell's total. The lowest state is given, and that search can miss a lower one. The values in HSE06-D3(BJ), rev-vdW-DF2 and RPBE are such single points on r²SCAN+rVV10's structures, and not those methods' own minima or saddles. RPBE has no dispersion term, so can put a state that dispersion binds, as it does a large adsorbed molecule, far too high. Short launches in RPBE start each run, seed its spins, and print the charges of r²SCAN+rVV10's orbitals, which they then hold still. Their energies and forces, of which VASP can warn, aren't used.", "search": "Paths were searched with the potential PET-MAD (PET-MAD-S 1.6, learned from r²SCAN without spin), with D3(BJ) added. From 18 choices of reacting atoms it relaxed 332 poses with the bonds half made, tried to climb from 50 of them to saddles, and drove the bonds from 30 other starts, and found 33 paths, repeats included. The choices were of these sorts: at an OH bonded to two Zr, with that group's own hydrogen; at an OH bonded to two Zr, with the proton of a neighbour, an OH bonded to two Zr; at an O atom bonded to two Zr, with the proton of a neighbour, an OH bonded to two Zr. A second learned potential made 154 further searches for saddles and relaxed 200 poses of the adsorbed gas. 5 of the lowest paths were then tried in DFT. Each saddle has a negative curvature in DFT, and was followed down on both sides. A lower path, or another reaction altogether, may exist. Any barrier between the gas and the path's start wasn't searched for in DFT.", "zero_point_terms": "They are harmonic, from the vibrations of 12 atoms at and around the reacting bonds, with all the others held. Each is for r²SCAN+rVV10's own states, and needn't suit a method whose value is between others. DFT's are from central differences of 0.03 Å, which soften the turning of an X–H, so that a free H₂'s or HF's reads up to about 200i cm⁻¹. "}, "known_errors": ["This sort of step missed our check against measurements. Against 4 measured apparent activation energies, of silanes with silica's OH and of water with Al–CH₃, with zero-point terms added, r²SCAN+rVV10 was off by 0.27 eV on average (31% of their mean size), and too low in 2. On the same structures the error was 0.26 eV (30%) in HSE06-D3(BJ), 0.28 eV (33%) in rev-vdW-DF2, 0.48 eV (56%) in RPBE. Of 5 differences over 0.3 eV between those cases, r²SCAN+rVV10 had the right sign in 3, and was off by 0.45 eV (55%) on average. One reference was measured in supercritical CO₂, and one is our slope through two measured rates. No barrier of a metal precursor, or on a nitride, was checked. As a rough test of energies, one molecule's ligand exchanges in r²SCAN+rVV10 released this share of a whole cycle's measured heat, which includes the film's condensation: 72% for Al₂O₃. These checks, and any counts of repeated searches, are from calculations in our DFT code, another code. On our DFT code's structures for 81 cases, VASP's barriers and energies differed from that code's by a mean 0.016 eV in r²SCAN+rVV10 (1.4% of their mean size), by 0.009 eV or less in HSE06-D3(BJ) and RPBE (under 1%), and by 0.031 eV in rev-vdW-DF2 (3%). In the 38 quickest of 64 cases that were repeated whole, r²SCAN+rVV10's values differed by a median 0.013 eV (1%). But three of those searches ended with another path or site, and had values up to fourfold, or 1.5 eV, apart.", "In 97 random steps of this kind, searched with one potential, a second search with twice the tries found a path more than 0.1 eV lower, or one with no barrier, in 16, where barriers averaged 0.9 eV. Three slower ones hadn't ended, and neither search can find a mechanism that wasn't among its routes.", "In our DFT code, a finer k-mesh moved barriers and reaction energies by under 0.01 eV on average (under 1%), and by 0.17 eV at most.", "Energies are electronic ones, extrapolated to no smearing, with no zero-point, thermal or entropy terms and no spin–orbit coupling. They hold for this slab and coverage, and the slab's size wasn't varied for this case."], "doubts": ["Some of these results are doubtful; see the notes after them."], "reacting_bonds": {"site_and_mechanism": "at an OH bonded to two Zr, with that group's own hydrogen", "bonds_to_form": ["H117–Cl127", "Si121–O114"], "bonds_to_break": ["O114–H117", "Si121–Cl127"]}, "outcome": "Two saddles were found on the path.", "values": [{"quantity": "barrier, for a part of the step", "definition": "The energy of saddle 1 less that of the adsorbed complex. It's the path's largest rise from a minimum to a later saddle. The path itself starts 1.41 eV above the latter, and no barrier between those two was calculated.", "eV": {"r²SCAN+rVV10": 1.55, "HSE06-D3(BJ)": 1.58, "rev-vdW-DF2": 1.37, "RPBE": 0.9}, "agreement": "The slab's 3 methods with dispersion span 0.21 eV, or 14% of r²SCAN+rVV10's value.", "zero_point_term_to_add_eV": {"r²SCAN+rVV10": -0.01}}, {"quantity": "saddle's energy from the gas, for a part of the step", "definition": "The energy of saddle 1 less that of the reactants apart. It's negative where the saddle lies below the gas's level.", "eV": {"r²SCAN+rVV10": -0.58, "HSE06-D3(BJ)": -0.85, "rev-vdW-DF2": -0.49, "RPBE": 1.19}, "agreement": "The slab's 3 methods with dispersion agree on the sign, and span 0.36 eV, or 62% of r²SCAN+rVV10's value. RPBE, without dispersion, has the opposite sign to r²SCAN+rVV10.", "zero_point_term_to_add_eV": {"r²SCAN+rVV10": 0.02}}, {"quantity": "reverse barrier, for a part of the step, out of an earlier well", "definition": "The energy of saddle 1 less that of intermediate 1. It's the largest such rise on the way back from the path's end. In RPBE, another of the path's saddles or minima gives a larger value, which is the one given. Intermediate 1 comes before the step's own change is complete, and from the path's end back to it the largest rise is only 0.06 eV in r²SCAN+rVV10.", "eV": {"r²SCAN+rVV10": 0.71, "HSE06-D3(BJ)": 0.8, "rev-vdW-DF2": 0.62, "RPBE": 0.22}, "agreement": "The slab's 3 methods with dispersion span 0.18 eV, or 25% of r²SCAN+rVV10's value.", "zero_point_term_to_add_eV": {"r²SCAN+rVV10": -0.03}}, {"quantity": "largest rise", "definition": "Each method's own largest rise from one state to a later one, between the reactants and the products, among the states that it calculated. In r²SCAN+rVV10 it's from the adsorbed complex to saddle 1.", "eV": {"r²SCAN+rVV10": 1.55, "HSE06-D3(BJ)": 1.58, "rev-vdW-DF2": 1.37, "RPBE": 1.19}, "agreement": "The slab's 3 methods with dispersion span 0.21 eV, or 14% of r²SCAN+rVV10's value.", "zero_point_term_to_add_eV": {"r²SCAN+rVV10": -0.01}}, {"quantity": "adsorption energy", "definition": "The energy of the adsorbed complex less that of the reactants apart. It's negative where the gas binds, before it reacts. Only places near the reacting sites were searched.", "eV": {"r²SCAN+rVV10": -2.13, "HSE06-D3(BJ)": -2.43, "rev-vdW-DF2": -1.86, "RPBE": 0.29}, "agreement": "The slab's 3 methods with dispersion agree on the sign, and span 0.57 eV, or 27% of r²SCAN+rVV10's value. RPBE, without dispersion, has the opposite sign to r²SCAN+rVV10.", "zero_point_term_to_add_eV": {"r²SCAN+rVV10": 0.03}}, {"quantity": "reaction energy", "definition": "The energy of the products apart less that of the reactants apart. It's negative where the step releases energy. The surface after was relaxed from this path's end, and may not be in its lowest form.", "eV": {"r²SCAN+rVV10": -1.15, "HSE06-D3(BJ)": -1.41, "rev-vdW-DF2": -1.01, "RPBE": 0.39}, "agreement": "The slab's 3 methods with dispersion agree on the sign, and span 0.40 eV, or 35% of r²SCAN+rVV10's value. RPBE, without dispersion, has the opposite sign to r²SCAN+rVV10.", "zero_point_term_to_add_eV": {"r²SCAN+rVV10": -0.1}}, {"quantity": "reaction energy to the lowest product found", "definition": "The same equation's energy, to the lowest product of a separate search over sites and conformers, which a learned potential proposed and DFT relaxed. No path to that product was calculated. This case's series take this value. Its route or site, before it relaxed: at an OH bonded to two Zr, with that group's own hydrogen. In it O103 is bonded to Si121, Zr94 and Zr99; Si121 is bonded to O103, O105, O114, Cl128, Cl126 and Si123.", "eV": {"r²SCAN+rVV10": -1.83, "HSE06-D3(BJ)": -2.16, "rev-vdW-DF2": -1.67, "RPBE": 0.14}, "agreement": "The slab's 3 methods with dispersion agree on the sign, and span 0.49 eV, or 27% of r²SCAN+rVV10's value. RPBE, without dispersion, has the opposite sign to r²SCAN+rVV10."}, {"quantity": "reaction energy before anything leaves", "definition": "The energy of the path's end less that of the reactants apart.", "eV": {"r²SCAN+rVV10": -1.05, "HSE06-D3(BJ)": -1.29, "rev-vdW-DF2": -0.85, "RPBE": 0.97}, "agreement": "The slab's 3 methods with dispersion agree on the sign, and span 0.44 eV, or 42% of r²SCAN+rVV10's value. RPBE, without dispersion, has the opposite sign to r²SCAN+rVV10.", "zero_point_term_to_add_eV": {"r²SCAN+rVV10": -0.05}}, {"quantity": "desorption energy of what leaves", "definition": "The energy of the products apart less that of the path's end. It includes the surface's relaxation afterwards, and no barrier to it was searched for.", "eV": {"r²SCAN+rVV10": -0.1, "HSE06-D3(BJ)": -0.13, "rev-vdW-DF2": -0.16, "RPBE": -0.58}, "agreement": "The slab's 3 methods with dispersion agree on the sign, and span 0.06 eV. RPBE, without dispersion, has the same sign as r²SCAN+rVV10.", "zero_point_term_to_add_eV": {"r²SCAN+rVV10": -0.05}}], "notes": ["Where two minima follow each other on the path, the saddle between them wasn't located. They can differ in conformation or in bonding.", "No rate is given, since the barrier or the vibrations that were calculated don't support one.", "HSE06-D3(BJ)'s exact exchange is on VASP's coarser grid (PRECFOCK = Fast). "], "states": {"about": "All of these are r²SCAN+rVV10's, unless a key names another method. An atom's number is its place in the cell, and a bonded neighbour is any atom within about 1.3 times the sum of the covalent radii, which at a saddle can be a mere contact. Energies count from the surface before the step, with any arriving gas far away. An imaginary wavenumber is from DFT's curvature along a direction that the optimiser's model gave, so its size is roughly a lower limit. Stiff vibrations are the harmonic ones above 1300 cm⁻¹, of the atoms around the reacting bonds alone. A slab's gap and edges are those of the whole thin slab at its k-points, surface states and underside included, so they aren't the material's own. Where a molecule has no bound empty level, its LUMO is a state of its box. The dipole is the whole cell's, and is positive where its positive end is on top. Bader's charges are from VASP's smooth valence density, in basins that critic2 found, and in tests lay up to 0.23 e from those of our DFT code (about 6% of Si's, and 10% of H's). Bader's charges are left out where their basins were doubtful, and on a slab with covalent bonds between like atoms, where their signs can mislead. Hirshfeld's are on another scale, and are usually several times smaller. ", "in_order": [{"state": "the surface before the step", "is": "a minimum", "lengths_Å": {"O114–H117": 0.96}, "stiff_vibrations_per_cm": [3810], "bonded_neighbours_Å": {"O114": "H117 0.96, Zr97 2.16, Zr94 2.22", "H117": "O114 0.96"}, "bader_charges_e": {"O114": -1.34, "H117": 0.66}, "hirshfeld_charges_e": {"O114": -0.38, "H117": 0.14}, "gap_eV": {"r²SCAN+rVV10": 4.4, "HSE06-D3(BJ)": 5.52}, "band_edges_from_the_vacuum_eV": {"r²SCAN+rVV10": {"highest_filled": -7.09, "lowest_empty": -2.7}, "HSE06-D3(BJ)": {"highest_filled": -7.86, "lowest_empty": -2.33}}, "dipole_e_Å": -0.02}, {"state": "the arriving gas", "is": "a molecule of Si₂Cl₆", "lengths_Å": {"Si121–Cl127": 2.03}, "bonded_neighbours_Å": {"Si121": "Cl128 2.03, Cl126 2.03, Cl127 2.03, Si123 2.33", "Cl127": "Si121 2.03"}, "hirshfeld_charges_e": {"Si121": 0.26, "Cl127": -0.09}, "homo_lumo_gap_eV": {"r²SCAN+rVV10": 6.09, "HSE06-D3(BJ)": 6.83}}, {"state": "the adsorbed complex", "is": "a minimum off the path, the lowest that was found with the gas whole, which may lie at another site", "energy_eV": -2.13, "lengths_Å": {"Si121–Cl127": 2.28, "Si121–O106": 1.64, "Cl127–Zr100": 2.77}, "stiff_vibrations_per_cm": [3735], "bonded_neighbours_Å": {"Zr100": "O90 2.05, O87 2.08, O104 2.11, O106 2.17, O115 2.19, O84 2.22, Cl127 2.77", "O106": "Si121 1.64, Zr100 2.17, Zr96 2.21", "Si121": "O106 1.64, Cl126 2.07, Cl127 2.28, Cl128 2.41, Si123 2.37", "Cl127": "Si121 2.28, Zr100 2.77"}, "bader_charges_e": {"Zr100": 2.67, "O106": -1.5, "Si121": 2.3, "Cl127": -0.72, "sum over the atoms from the gas": 0.04}, "hirshfeld_charges_e": {"O106": -0.39, "Si121": 0.29, "Cl127": -0.1}, "gap_eV": {"r²SCAN+rVV10": 4.18, "HSE06-D3(BJ)": 5.14}, "dipole_e_Å": -0.38, "other_bonds_since_the_reactants": "Zr98–Cl128, Zr100–Cl127 and O106–Si121 formed"}, {"state": "the path's start", "is": "a minimum", "energy_eV": -0.72, "lengths_Å": {"H117–Cl127": 2.49, "Si121–O114": 3.17, "O114–H117": 0.97, "Si121–Cl127": 2.04}}, {"state": "saddle 1", "is": "a saddle", "energy_eV": -0.58, "lengths_Å": {"H117–Cl127": 2.33, "Si121–O114": 2.34, "O114–H117": 0.97, "Si121–Cl127": 2.06}, "angles_deg": {"O114–H117–Cl127": 118, "Si121–Cl127–H117": 70, "H117–O114–Si121": 90, "Cl127–Si121–O114": 83}, "stiff_vibrations_per_cm": [3629], "bonded_neighbours_Å": {"O114": "H117 0.97, Zr97 2.23, Zr94 2.43", "H117": "O114 0.97", "Si121": "Cl127 2.06, Cl126 2.09, Cl128 2.10, Si123 2.37", "Cl127": "Si121 2.06"}, "bader_charges_e": {"O114": -1.34, "H117": 0.63, "Si121": 2.2, "Cl127": -0.72}, "hirshfeld_charges_e": {"O114": -0.34, "H117": 0.08, "Si121": 0.3, "Cl127": -0.03}, "gap_eV": {"r²SCAN+rVV10": 4.36, "HSE06-D3(BJ)": 5.48}, "dipole_e_Å": -0.27, "other_bonds_since_the_reactants": "Zr97–Cl128 formed"}, {"state": "intermediate 1", "is": "a minimum", "energy_eV": -1.29, "lengths_Å": {"H117–Cl127": 2.51, "Si121–O114": 1.88, "O114–H117": 0.97, "Si121–Cl127": 2.2}, "stiff_vibrations_per_cm": [3693], "bonded_neighbours_Å": {"O114": "H117 0.97, Si121 1.88, Zr97 2.25, Zr94 2.71", "H117": "O114 0.97", "Si121": "O105 1.81, O114 1.88, Cl127 2.20, Cl126 2.20, Cl128 2.31, Si123 2.34", "Cl127": "Si121 2.20"}, "bader_charges_e": {"O114": -1.43, "H117": 0.66, "Si121": 2.71, "Cl127": -0.72}, "hirshfeld_charges_e": {"O114": -0.28, "H117": 0.14, "Si121": 0.25, "Cl127": -0.17}, "gap_eV": {"r²SCAN+rVV10": 3.2, "HSE06-D3(BJ)": 4.04}, "dipole_e_Å": -0.83, "other_bonds_since_the_reactants": "Zr97–Cl128, Zr99–Cl122 and O105–Si121 formed, and Zr94–O114 parted"}, {"state": "intermediate 2", "is": "a minimum", "energy_eV": -1.19, "lengths_Å": {"H117–Cl127": 2.02, "Si121–O114": 1.67, "O114–H117": 1.02, "Si121–Cl127": 3.46}, "other_bonds_since_the_reactants": "Zr98–Cl127 formed, and Zr94–O114 parted"}, {"state": "saddle 2", "is": "a saddle", "energy_eV": -0.99, "lengths_Å": {"H117–Cl127": 1.47, "Si121–O114": 1.64, "O114–H117": 1.38, "Si121–Cl127": 3.36}, "angles_deg": {"O114–H117–Cl127": 172, "Si121–Cl127–H117": 33, "H117–O114–Si121": 98, "Cl127–Si121–O114": 57}, "imaginary_wavenumber_per_cm": 384, "bonded_neighbours_Å": {"O114": "Si121 1.64, Zr97 2.39, Zr94 2.62", "H117": "Cl127 1.47", "Si121": "O114 1.64, Cl126 2.04, Cl128 2.05, Si123 2.36", "Cl127": "H117 1.47, Zr98 2.95"}, "bader_charges_e": {"O114": -1.48, "H117": 0.49, "Si121": 2.37, "Cl127": -0.56}, "hirshfeld_charges_e": {"O114": -0.33, "H117": 0.07, "Si121": 0.32, "Cl127": -0.09}, "gap_eV": {"r²SCAN+rVV10": 4.35, "HSE06-D3(BJ)": 5.45}, "dipole_e_Å": -0.27, "other_bonds_since_the_reactants": "Zr98–Cl127 formed"}, {"state": "the path's end", "is": "a minimum", "energy_eV": -1.05, "lengths_Å": {"H117–Cl127": 1.31, "Si121–O114": 1.62, "O114–H117": 1.88, "Si121–Cl127": 3.52}, "stiff_vibrations_per_cm": [2459], "bonded_neighbours_Å": {"O114": "Si121 1.62, Zr97 2.32, Zr94 2.44", "H117": "Cl127 1.31", "Si121": "O114 1.62, Cl126 2.05, Cl128 2.07, Si123 2.36", "Cl127": "H117 1.31, Zr98 3.16"}, "bader_charges_e": {"O114": -1.52, "H117": 0.39, "Si121": 2.43, "Cl127": -0.4}, "hirshfeld_charges_e": {"O114": -0.37, "H117": 0.07, "Si121": 0.31, "Cl127": 0.0}, "gap_eV": {"r²SCAN+rVV10": 4.37, "HSE06-D3(BJ)": 5.49}, "dipole_e_Å": -0.26, "other_bonds_since_the_reactants": "Zr98–Cl127 formed"}, {"state": "the surface after the step", "is": "a minimum", "lengths_Å": {"Si121–O114": 1.6}, "bonded_neighbours_Å": {"O114": "Si121 1.60, Zr97 2.23, Zr94 2.25", "Si121": "O114 1.60, Cl128 2.07, Cl126 2.09, Si123 2.35"}, "hirshfeld_charges_e": {"O114": -0.39, "Si121": 0.32}, "gap_eV": {"r²SCAN+rVV10": 4.37, "HSE06-D3(BJ)": 5.43}, "band_edges_from_the_vacuum_eV": {"r²SCAN+rVV10": {"highest_filled": -7.49, "lowest_empty": -3.12}, "HSE06-D3(BJ)": {"highest_filled": -8.22, "lowest_empty": -2.78}}, "dipole_e_Å": -0.26, "other_bonds_since_the_reactants": "Zr98–Cl126 formed"}, {"state": "the leaving gas", "is": "a molecule of HCl", "lengths_Å": {"H117–Cl127": 1.28}, "stiff_vibrations_per_cm": [2970], "bonded_neighbours_Å": {"H117": "Cl127 1.28", "Cl127": "H117 1.28"}, "bader_charges_e": {"H117": 0.29, "Cl127": -0.29}, "hirshfeld_charges_e": {"H117": 0.11, "Cl127": -0.11}, "homo_lumo_gap_eV": {"r²SCAN+rVV10": 7.8, "HSE06-D3(BJ)": 8.31}}]}, "structures": {"about": "Positions in Å of the reacting groups and the atoms that hold them, with the vacuum along +z. The slab is periodic in its plane, so two bonded atoms may be printed a cell apart. The minima and saddles are r²SCAN+rVV10's.", "the path's start": "Zr94 1.72 2.79 15.62; Zr97 3.82 5.47 15.88; Zr98 3.82 0.21 15.86; O114 2.96 3.91 17.14; H117 3.55 3.20 17.43; Si121 3.82 4.57 20.11; Cl122 0.54 6.00 19.34; Si123 1.46 4.37 20.13; Cl124 0.79 2.66 19.27; Cl125 0.93 4.27 22.10; Cl126 4.38 5.01 22.02; Cl127 4.72 2.81 19.59; Cl128 4.60 6.10 18.98", "saddle 1": "Zr94 1.69 2.78 15.62; Zr97 3.83 5.49 15.91; Zr98 3.83 0.21 15.85; O114 3.05 3.92 17.28; H117 3.61 3.13 17.30; Si121 3.60 4.33 19.52; Cl122 0.28 5.80 19.28; Si123 1.26 4.10 19.82; Cl124 0.44 2.49 18.84; Cl125 0.85 3.76 21.78; Cl126 4.07 4.81 21.50; Cl127 4.72 2.62 19.28; Cl128 4.55 6.01 18.69", "saddle 2": "Zr94 1.65 2.74 15.56; Zr97 3.86 5.47 15.87; Zr98 3.82 0.27 15.95; O114 3.06 3.87 17.46; H117 4.00 2.89 17.70; Si121 2.48 4.01 18.99; Cl122 0.87 2.65 21.76; Si123 1.45 2.08 19.89; Cl124 -0.29 1.69 18.83; Cl125 2.45 0.33 20.06; Cl126 4.01 4.62 20.19; Cl127 4.93 1.85 18.17; Cl128 0.97 5.37 19.27", "the path's end": "Zr94 1.68 2.76 15.59; Zr97 3.84 5.47 15.88; Zr98 3.82 0.24 15.91; O114 2.92 3.92 17.34; H117 4.24 2.67 17.81; Si121 2.42 4.07 18.87; Cl122 0.88 2.73 21.71; Si123 1.45 2.14 19.85; Cl124 -0.30 1.71 18.81; Cl125 2.44 0.39 20.05; Cl126 3.98 4.75 20.01; Cl127 5.06 1.81 18.35; Cl128 0.87 5.39 19.23"}, "notes_on_the_results": {"doubts": ["Si121–Cl127 parted between intermediate 1 and intermediate 2, where no saddle was located, so the saddles given are those of other parts of the step.", "The path's start lies 1.41 eV above the adsorbed complex. No path up to it was converged, so a higher saddle may lie there. Or a much easier way may start from that complex.", "The products apart lie below the path's end, so the surface or the molecule has rearranged, and the desorption energy is no plain binding energy."]}, "run_times": ["search for the step's paths with the learned potential PET-MAD and D3(BJ), 2 runs (128 atoms): 7,592 to 14,667 s each on 16 vCPUs (AMD EPYC, Intel Xeon).", "first guesses at the step's saddles with the learned potential PET-MAD and D3(BJ), 2 runs (128 atoms): 381 to 531 s each on 16 vCPUs (AMD EPYC, Intel Xeon).", "searches for saddles and their ends with a learned potential, and not DFT, 6 runs (128 atoms): 11 to 497 s each on one shared H100.", "turning groups about their bonds, with no energies, 2 runs: 2 s each on 4 vCPUs (AMD EPYC, Intel Xeon).", "relaxations with a learned potential, and not DFT, 3 runs (126 to 128 atoms): 23 to 65 s each on one shared H100.", "checks of the proposed structures with the learned potential PET-MAD and D3(BJ), 3 runs (128 atoms): 41 to 716 s each on 8 vCPUs (AMD EPYC, Intel Xeon).", "r²SCAN+rVV10 relaxation in VASP, with the learned potential PET-MAD choosing the steps, 11 runs (120 to 128 atoms): 413 to 4,411 s each on 32 vCPUs (AMD EPYC, Intel Xeon).", "r²SCAN+rVV10 single point in VASP, after a rough start in RPBE, 17 runs (120 to 128 atoms): 256 to 1,965 s each on 32 vCPUs (AMD EPYC, Intel Xeon).", "r²SCAN+rVV10 relaxation of a molecule in VASP, with the learned potential PET-MAD choosing the steps, 3 runs (2 to 8 atoms): 66 to 668 s each on 8 vCPUs (AMD EPYC, Intel Xeon).", "r²SCAN+rVV10 single point of a molecule in VASP, after a rough start in RPBE, 3 runs (2 to 8 atoms): 82 to 175 s each on 8 vCPUs (AMD EPYC, Intel Xeon).", "r²SCAN+rVV10 search for saddles and their ends in VASP, with the learned potential PET-MAD choosing the steps, 4 runs (128 atoms): 4,107 to 86,574 s each on 32 vCPUs (AMD EPYC).", "search for the lowest product with the learned potential PET-MAD and D3(BJ) (128 atoms): 410 s on 16 vCPUs (AMD EPYC).", "relaxations with the learned potential PET-MAD and D3(BJ) (126 atoms): 191 s on 16 vCPUs (AMD EPYC).", "rev-vdW-DF2 single point of a molecule in VASP, after a rough start in RPBE, 3 runs (2 to 8 atoms): 32 to 82 s each on 8 vCPUs (AMD EPYC, Intel Xeon).", "RPBE single point of a molecule in VASP, after a rough start in RPBE, 3 runs (2 to 8 atoms): 17 to 45 s each on 8 vCPUs (AMD EPYC, Intel Xeon).", "HSE06-D3(BJ) single point of a molecule in VASP, after a rough start in RPBE, 3 runs (2 to 8 atoms): 23 to 70 s each on 8 vCPUs (AMD EPYC, Intel Xeon).", "rev-vdW-DF2 single point in VASP, after a rough start in RPBE, 10 runs (120 to 128 atoms): 252 to 410 s each on 16 vCPUs (AMD EPYC, Intel Xeon).", "RPBE single point in VASP, after a rough start in RPBE, 10 runs (120 to 128 atoms): 204 to 409 s each on 16 vCPUs (AMD EPYC, Intel Xeon).", "HSE06-D3(BJ) single point in VASP, after a rough start in RPBE, 10 runs (120 to 128 atoms): 584 to 1,145 s each on 32 vCPUs (AMD EPYC, Intel Xeon).", "r²SCAN+rVV10 force constants by finite differences in VASP, 10 runs (120 to 128 atoms): 2,164 to 8,013 s each on 32 vCPUs (AMD EPYC, Intel Xeon).", "r²SCAN+rVV10 force constants by finite differences in VASP, 3 runs (2 to 8 atoms): 253 to 2,089 s each on 8 vCPUs (AMD EPYC, Intel Xeon)."]}